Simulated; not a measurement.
{"formula": "Sr2CaWN4", "space_group": "Pmn2_1", "property": "dielectric response", "method": {"name": "r²SCAN perturbation theory, at 0 K", "program": "dft", "known_error": "In our tests against measurements, in r²SCAN, electronic permittivities under 5, in transition metals' compounds, were typically 10% off (4 crystals), and static ones under 20 were 4% off (85, mostly measured at room temperature)."}, "notes": ["The indices and the reflectance, at normal incidence, hold well below the gap and above the vibrations, and the polarisability is by Clausius and Mossotti's relation. A single permittivity is a mean over directions, and the single index and the reflectance follow from the mean electronic permittivity. The principal indices are listed lowest first, and the birefringence is their spread.", "Tensors have x along a and y in the plane of a and b, and a Born tensor is that of the atom at its site's listed position, with a row for each direction of the field. An element's sites are numbered in the structure's order.", "The listed frequencies are harmonic, at Γ and transverse, with each degenerate set given once. Stability away from Γ wasn't calculated.", "The values leave out spin–orbit coupling.", "The remaining notes are on the crystal's structure and ground state.", "The gap in r²SCAN is typically 20 to 30% too narrow, by our tests."], "caution": "Some of these results are doubtful; see the notes after them.", "structure": {"cell": {"a": 7.669, "b": 6.862, "c": 5.637}, "sites": [["Sr", "4b", 0.2443, 0.1762, 0], ["Ca", "2a", 0, 0.3563, 0.4923], ["W", "2a", 0, 0.6703, 0.9682], ["N", "2a", 0, 0.4103, 0.0739], ["N", "2a", 0, 0.6605, 0.6416], ["N", "4b", 0.2099, 0.8042, 0.044]], "relaxed_in": "r²SCAN", "starting_structure": "a calculated one from the Alexandria database"}, "values": {"static_permittivity": 10.1, "electronic_permittivity": 4.63, "ionic_permittivity": 5.49, "refractive_index": 2.15, "principal_refractive_indices": [2.128, 2.162, 2.166], "birefringence": 0.037, "reflectance_below_the_gap": 0.134, "electronic_polarisability_Å3_per_formula_unit": 19.4, "static_permittivity_tensor": [[10.1, 0, 0], [0, 8.78, 0], [0, 0, 11.4]], "electronic_permittivity_tensor": [[4.68, 0, 0], [0, 4.53, 0], [0, 0, 4.69]], "born_charges_e": [{"site": "Sr", "mean": 2.33, "tensor": [[2.13, 0.3, 0.01], [-0.13, 2.53, 0.09], [0.29, 0.26, 2.33]]}, {"site": "Ca", "mean": 2.34, "tensor": [[2.61, 0, 0], [0, 1.88, 0.06], [0, 0.5, 2.52]]}, {"site": "W", "mean": 3.04, "tensor": [[3.36, 0, 0], [0, 2.82, -0.21], [0, -0.11, 2.95]]}, {"site": "N1", "mean": -2.48, "tensor": [[-1.59, 0, 0], [0, -3.8, 0.64], [0, 0.9, -2.04]]}, {"site": "N2", "mean": -2.47, "tensor": [[-1.75, 0, 0], [0, -1.35, -0.09], [0, -0.16, -4.31]]}, {"site": "N3", "mean": -2.55, "tensor": [[-3.45, -1.15, -0.5], [-0.86, -2.31, -0.19], [-0.66, -0.38, -1.89]]}], "infrared_active_frequencies_cm-1": [102, 108, 108, 118, 134, 142, 150, 155, 171, 192, 193, 194, 207, 212, 244, 250, 286, 304, 321, 326, 366, 400, 408, 410, 415, 489, 498, 499, 646, 672, 718, 718, 749, 885, 888], "permittivity_that_each_adds": [0.03, 0.0, 0.05, 0.03, 0.07, 0.14, 1.02, 0.13, 0.12, 0.53, 0.06, 0.77, 0.03, 0.16, 0.21, 0.02, 0.0, 0.0, 0.02, 0.0, 0.28, 0.04, 0.05, 0.21, 0.1, 0.12, 0.02, 0.0, 0.51, 0.01, 0.36, 0.32, 0.03, 0.01, 0.0], "other_optical_frequencies_cm-1": [69, 97, 126, 135, 198, 278, 307, 419, 496, 695], "highest_polar_longitudinal_frequency_cm-1": 891}, "ground_state": {"method": "r²SCAN", "program": "dft", "energy_above_hull_meV_per_atom": 55, "magnetic_order": "none"}, "notes_on_the_results": {"notes": ["Of the 5.49 that the ions add to the mean permittivity, 1.02 comes from the vibration at 150 cm⁻¹ (kinetic energy 58% Sr and 31% W), 0.77 from that at 194 cm⁻¹ (82% Ca and 13% W) and 0.53 from that at 192 cm⁻¹ (53% Sr, 32% W and 11% N). The lowest vibration that adds 0.1 or more is at 142 cm⁻¹ (90% Sr), and adds 0.14. The polar vibrations' mean frequency, weighted by what each adds and taken over inverse squares, is 211 cm⁻¹. That leaves out those under 118 cm⁻¹, which together add only 0.09.", "The lowest optical vibration's kinetic energy is 60% Sr, 21% W and 14% N, and the highest one's 99% N.", "In this method a strain lowers the structure's energy, so it is mechanically unstable, and these values are for it undistorted."]}, "run_times": {"this_property": ["r²SCAN DFPT Γ-point phonons, permittivity and Born charges with their ground state (16 atoms, 48 k-points, further k-points of its own for the field's response): 1.8 min on 16 vCPUs (Intel Xeon)."]}}